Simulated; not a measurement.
{"series": "Loss of Me from SiMeₙ(NH2)₄₋ₙ as a radical, in the gas", "what_changes": "the number of Me ligands, n", "about": "These values are gathered from the members' own records, and the series may have further members that aren't given here. A pair of members is compared in the methods that have both. The methods disagree on it if two put it in opposite orders, each by more than any stated margin, and it's otherwise too close to tell if one is within that margin. Signs are counted likewise. A percentage is null where the mean size is within the margin. Agreement between methods doesn't show that they're right.", "quantities": [{"quantity": "the reaction's enthalpy at 298 K, in kJ/mol", "methods_and_checks": ["Single points, in Gaussian bases, on PBE0-D3(BJ) structures, with shared vibrational and spin–orbit terms. CCSD(T) is in a triple-zeta basis, with MP2's correction to quadruple zeta. A member may never have been made. The check that follows covers only the members that are marked as within it. On 36 measured main-group bond enthalpies (nearly all to H, halogens or alkyls, and none of them to Ga or In), ωB97M-V is off by a mean of 10 kJ/mol (3.1%), and passes the marks that were set beforehand."], "members": [{"member": "SiMe(NH2)3", "note": "It's within the check.", "ωB97M-V": 401.8, "PBE0-D3(BJ)": 378.3, "r²SCAN-D4": 361.0, "ωB97M(2)": 400.8, "CCSD(T)": 393.1}, {"member": "SiMe2(NH2)2", "note": "It's within the check.", "ωB97M-V": 396.8, "PBE0-D3(BJ)": 373.6, "r²SCAN-D4": 357.1, "ωB97M(2)": 395.3, "CCSD(T)": 387.2}, {"member": "SiMe3(NH2)", "note": "It's within the check.", "ωB97M-V": 390.4, "PBE0-D3(BJ)": 367.3, "r²SCAN-D4": 350.6, "ωB97M(2)": 388.5, "CCSD(T)": 380.1}, {"member": "SiMe4", "note": "It's within the check.", "ωB97M-V": 395.7, "PBE0-D3(BJ)": 372.7, "r²SCAN-D4": 356.8, "ωB97M(2)": 393.4, "CCSD(T)": 384.4}], "agreement": {"margin": 4.0, "all methods": {"on_each_member's_sign": {"agree": 4, "disagree": 0}, "on_each_pair's_order": {"agree": 4, "disagree": 0, "too_close_to_tell": 2}}, "PBE0-D3(BJ) against ωB97M-V": {"on_each_member's_sign": {"agree": 4, "disagree": 0}, "on_each_pair's_order": {"agree": 5, "disagree": 0, "too_close_to_tell": 1}, "mean_difference": -23.2, "mean_absolute_difference_as_percent_of_the_mean_size": 5.9, "mean_absolute_difference_in_changes_between_members_as_percent_of_their_mean_size": 4.5}, "r²SCAN-D4 against ωB97M-V": {"on_each_member's_sign": {"agree": 4, "disagree": 0}, "on_each_pair's_order": {"agree": 4, "disagree": 0, "too_close_to_tell": 2}, "mean_difference": -39.8, "mean_absolute_difference_as_percent_of_the_mean_size": 10.0, "mean_absolute_difference_in_changes_between_members_as_percent_of_their_mean_size": 16.4}, "ωB97M(2) against ωB97M-V": {"on_each_member's_sign": {"agree": 4, "disagree": 0}, "on_each_pair's_order": {"agree": 5, "disagree": 0, "too_close_to_tell": 1}, "mean_difference": -1.67, "mean_absolute_difference_as_percent_of_the_mean_size": 0.4, "mean_absolute_difference_in_changes_between_members_as_percent_of_their_mean_size": 12.2}, "CCSD(T) against ωB97M-V": {"on_each_member's_sign": {"agree": 4, "disagree": 0}, "on_each_pair's_order": {"agree": 5, "disagree": 0, "too_close_to_tell": 1}, "mean_difference": -9.97, "mean_absolute_difference_as_percent_of_the_mean_size": 2.5, "mean_absolute_difference_in_changes_between_members_as_percent_of_their_mean_size": 24.1}}}, {"quantity": "the length of the bond that breaks, in Å", "methods_and_checks": ["Relaxed in PBE0-D3(BJ), in the DFT code. On 33 measured gas-phase bond lengths, PBE0-D3(BJ) is off by a mean of 0.009 Å (0.5%), and passes the marks that were set beforehand."], "members": [{"member": "SiMe(NH2)3", "PBE0-D3(BJ)": 1.867}, {"member": "SiMe2(NH2)2", "PBE0-D3(BJ)": 1.871}, {"member": "SiMe3(NH2)", "PBE0-D3(BJ)": 1.877}, {"member": "SiMe4", "PBE0-D3(BJ)": 1.876}]}]}